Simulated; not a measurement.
{"formula": "Cd2GeO4", "space_group": "Pnma", "property": "the band gap in LAK, TASK, mTASK or HLE17, semilocal stand-ins for a hybrid", "method": {"name": "a meta-GGA made for gaps, starting from the crystal as relaxed in r²SCAN", "program": "VASP 6.6.1", "settings": {"functional": "HLE17"}, "run_in": "HLE17", "in_general": "Each meta-GGA is self-consistent on the ground state's structure and magnetic order, without spin–orbit coupling. Against measured gaps, our mean signed errors for s–p semiconductors and for insulators over 4.5 eV were: TASK +0.1 and −0.5 eV, mTASK +0.4 and +0.5, LAK −0.2 and −2.4, HLE17 −0.3 and −1.7, and r²SCAN −0.6 and −2.5. All were low for oxides with empty d shells, and TASK averaged −0.7 in oxides and fluorides. VASP gives the levels, and our own scripts find the band edges. Any check in GPAW calls Libxc through a wrapper of our own for LAK and HLE17, and makes some of its PAW files afresh.", "caveats": ["HLE17's authors scaled its exchange and correlation empirically, partly to match semiconductors' measured band gaps, and this crystal may have been among those used."]}, "structure": {"cell": {"a": 11.179, "b": 6.597, "c": 5.22}, "sites": [["Cd", "4a", 0, 0, 0], ["Cd", "4c", 0.2197, 0.25, 0.4883], ["Ge", "4c", 0.4017, 0.25, 0.933], ["O", "4c", 0.0471, 0.25, 0.7105], ["O", "4c", 0.4038, 0.25, 0.2668], ["O", "8d", 0.1652, 0.539, 0.2801]], "relaxed_in": "r²SCAN", "starting_structure": "a measured one from the Crystallography Open Database"}, "values": {"band_gap_in_HLE17_in_eV": 2.44, "excess_of_the_least_direct_gap_over_the_band_gap_in_HLE17_in_eV": 0}, "notes_on_the_results": {"notes": ["Band gap in HLE17, by VASP, on the structure that r²SCAN gave: 2.44 eV, direct, at Γ.", "Band gap in r²SCAN itself, by our DFT code in the ground state: 1.75 eV, direct, at Γ."]}, "run_times": {"this_calculation": ["VASP, HLE17 ground state and band-edge search (28 atoms, 24 k-points): 11 min on 16 vCPUs (AMD EPYC)."]}}